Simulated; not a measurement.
{"formula": "Cu2O(AsO4)", "space_group": "Pnnm", "property": "lattice thermal conductivity", "of": {"temperature_K": 300}, "method": {"name": "harmonic phonons by finite displacements in r²SCAN", "program": "Our DFT code for the forces and phonopy 4.13 for the interpolation, with our own scripts for the force constants and sums", "known_error": "In our tests of r²SCAN, 11 of 136 crystals with a measured structure had an imaginary mode, and in 7 crystals whose lowest mode was at 20i to 73i cm⁻¹, VASP's lay within 9 cm⁻¹ of it."}, "notes": ["The electrons are smeared by 0.15 eV, which weakens any anomaly that comes from the Fermi surface.", "The k-points can move a metal's low modes far: in our tests a denser mesh raised one by half in one metal, and made a large imaginary one real in another.", "The spectrum is that of this magnetic state, and weak moments that the real metal lacks could hide an instability.", "The remaining notes are on the crystal's structure and ground state.", "Without a U, r²SCAN can turn an insulating oxide or halide with moments into a metal.", "r²SCAN can give a metal moments that are too large, or that the real one lacks, and can choose the wrong order."], "caution": "Some of these results are doubtful; see the notes after them.", "structure": {"cell": {"a": 8.163, "b": 8.74, "c": 5.723}, "sites": [["Cu", "4e", 0, 0, 0.2465], ["Cu", "4g", 0.3507, 0.1106, 0], ["As", "4g", 0.2653, 0.7493, 0], ["O", "4g", 0.1277, 0.068, 0], ["O", "4g", 0.3652, 0.575, 0], ["O", "4g", 0.4086, 0.891, 0], ["O", "8h", 0.152, 0.7629, 0.2438]], "relaxed_in": "r²SCAN", "starting_structure": "a calculated one from the Materials Project"}, "values": {"conductivity_W_per_m_K": null}, "ground_state": {"method": "r²SCAN", "program": "our DFT code", "energy_above_hull_meV_per_atom": 43, "magnetic_order": "antiferromagnetic"}, "notes_on_the_results": {"notes": ["No conductivity was calculated, since the Boltzmann equation needs every phonon to be real.", "The imaginary modes weren't calculated again with more k-points, although too few can make one where the bands are steep.", "There are imaginary modes at 5 of the 8 wavevectors that were calculated. The lowest calculated mode is 157i cm⁻¹ at Γ. It has 70% of its kinetic energy on O and 24% on Cu. O moves furthest. So in r²SCAN the crystal would distort at 0 K, but that functional can invent such a mode in a magnetic metal. In our test it gave a stable ferromagnet (hcp Co) a mode of about 250i cm⁻¹ in two codes, where PBEsol has a real one at 266 cm⁻¹.", "The remaining notes are on the crystal's structure and ground state.", "Another structure of this formula, one from the Materials Project in space group P2_1/c, lies 5 meV per atom below the crystal."]}, "run_times": {"this_property": ["Our DFT code, r²SCAN single point, 126 runs (spin-polarised): from 46 s (32 atoms, 128 k-points) to 12 min (64 atoms, 64 k-points) on 16 vCPUs, summing to 7.4 h.", "phonopy, phonon spectrum and thermal properties from given force constants (32 atoms): 3 s on 4 vCPUs (AMD EPYC).", "phonopy, phonon density of states from given force constants (32 atoms): 2 s on 4 vCPUs (AMD EPYC).", "Together these used 118 vCPU-hours."]}}